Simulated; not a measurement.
{"formula": "Rh3Ga2Al", "space_group": "P4/mmm", "property": "electric field gradients and quadrupole couplings", "method": {"name": "r²SCAN", "program": "dft", "known_error": "In our tests on 74 crystals, 83 quadrupole couplings of various elements lay typically 10% from the measured ones, and within 25% four times in five, though small ones can be far off."}, "notes": ["The gradients are for atoms at rest. Vzz is the tensor's principal value of largest size. A coupling is the size of eQVzz/h, for the isotope's tabulated quadrupole moment Q (Stone, IAEA, INDC(NDS)-0833, 2021). A site's number counts its element's sites in the structure's order."], "caution": "Some of these results are doubtful; see the notes after them.", "structure": {"cell": {"a": 2.993, "c": 8.98}, "sites": [["Rh", "1a", 0, 0, 0], ["Rh", "2g", 0, 0, 0.3345], ["Ga", "2h", 0.5, 0.5, 0.1678], ["Al", "1d", 0.5, 0.5, 0.5]], "relaxed_in": "r²SCAN", "starting_structure": "a calculated one from the Alexandria database"}, "values": {"sites": {"Rh1": {"Vzz_1e21_V_per_m2": 0.02}, "Rh2": {"Vzz_1e21_V_per_m2": -0.07, "asymmetry": 0.0}, "Ga": {"Vzz_1e21_V_per_m2": -0.44, "asymmetry": 0.0, "isotope": "69Ga", "quadrupole_coupling_size_MHz": 1.8, "highest_NQR_line_MHz": 0.9}, "Al": {"Vzz_1e21_V_per_m2": 0.32, "asymmetry": 0.0, "Vzz_axis": "along c", "isotope": "27Al", "quadrupole_coupling_size_MHz": 1.14, "highest_NQR_line_MHz": 0.342}}}, "ground_state": {"method": "r²SCAN", "program": "dft", "energy_above_hull_meV_per_atom": 1, "magnetic_order": "none"}, "notes_on_the_results": {"notes": ["By Löwdin's projections, Al's p orbital along the axis of Vzz holds 0.70 electrons, and the two across it 0.72 each on average. These counts move charge from anions to cations, so they compare only between sites with like neighbours, and to about 0.03 electron. In our tests an imbalance of under 0.2 electron followed the gradient poorly.", "At Rh1, Rh2 and Ga, a coarser mesh of k-points may change the gradient by up to a quarter, or by 0.04 × 10²¹ V/m² where it is small.", "At Rh1 the asymmetry comes out as 0.00. Only Vzz is given as a value, and it shows only that the gradient is near zero, since in a metal so small a one may be mostly the k-mesh's noise."]}, "run_times": {"this_property": ["r²SCAN single point with electric field gradients (6 atoms, 4,704 k-points): 10 s on 16 vCPUs (AMD EPYC).", "r²SCAN single point with electric field gradients (6 atoms, 2,250 k-points): 20 s on 4 vCPUs (AMD EPYC).", "r²SCAN single point (6 atoms, 1,152 k-points): 16 s on 4 vCPUs (AMD EPYC).", "Together these used 5.1 vCPU-minutes."]}}